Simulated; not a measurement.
{"formula": "EuH2", "space_group": "Pnma", "property": "refractive index and optical absorption", "method": {"name": "r²SCAN by independent particles, moved to HSE06's gap, without excitons, local fields, phonons or spin–orbit coupling", "program": "dft", "known_error": "We have no test on magnets, and in our tests on 54 other crystals with direct gaps over 1.2 eV, it missed the refractive index measured below the gap by 3% on average."}, "notes": ["The onsets share the error of HSE06's gap. In our tests on three rock-salt chalcogenides of divalent europium, HSE06's gap was 1 to 1.5 eV narrower than the measured one, and we have no test on its other compounds.", "Coordinates of k are in the reciprocal axes of the conventional cell.", "The remaining notes are on the crystal's structure and ground state.", "r²SCAN can make the volume of a compound of divalent Eu 5% too small.", "r²SCAN puts europium's filled 4f states too high, so the real gap may be much wider than r²SCAN's.", "r²SCAN can choose the wrong magnetic order, or give one to a crystal that really has none."], "caution": "Some of these results are doubtful; see the notes after them.", "values": {"refractive_index_at_long_wavelengths": 2.54, "electronic_permittivity": 6.44, "refractive_index_at_589_nm": 3.55, "refractive_index_at_589_nm_by_polarisation": {"along a": 3.48, "along b": 3.22, "along c": 3.91}, "birefringence_at_long_wavelengths": 0.109, "birefringence_at_589_nm": 0.685, "abbe_number": null, "onset_of_direct_absorption_at_1_per_μm_eV": 1.84, "onset_above_band_gap_eV": 0.1, "onset_of_direct_absorption_at_10_per_μm_eV": 1.96, "direct_absorption_at_589_nm_per_μm": 16, "efficiency_of_an_ideal_solar_cell_0.5_μm_thick_by_direct_absorption_percent": 24.4}, "structure": {"cell": {"a": 6.109, "b": 3.709, "c": 7.076}, "sites": [["Eu", "4c", 0.2418, 0.25, 0.115], ["H", "4c", 0.3568, 0.25, 0.4309], ["H", "4c", 0.4687, 0.25, 0.82]], "relaxed_in": "r²SCAN", "starting_structure": "a measured one, of the deuterated compound, from the Crystallography Open Database"}, "ground_state": {"method": "r²SCAN", "program": "dft", "energy_above_hull_meV_per_atom": 0, "magnetic_order": "ferromagnetic"}, "notes_on_the_results": {"notes": ["Every transition is moved up by 1.39 eV, which makes the least direct gap 1.83 eV, as in HSE06. The band gap in HSE06 is 1.74 eV, and without phonons nothing is absorbed between the two.", "The transition across r²SCAN's least direct gap, at a point near k = (0.42, 0.35, 0), is weak: its Kane energy 2|p|²/m is 0.03 eV, as a mean over polarisations (0.02 along a, 0.07 along b and 0.01 along c). That is summed over the 2 transitions within about 0.03 eV of the lowest. No transition at that point up to 3.0 eV higher has a mean Kane energy of 1 eV.", "The polarisations' onsets lie close together: their spread, from where one reaches 1 per μm to where all do, is 0.02 eV.", "Up to 9 eV, the mean ε₂, smoothed, has peaks of 10 at 2.3 eV and 6.1 at 7.2 eV.", "Light of 589 nm lies above the direct gap, so the index there is the real part of a complex one, which we haven't tested and which can change fast with the wavelength. The mean index doesn't rise from 656 nm to 486, where it is 3.54 and 2.42, so it has no Abbe number.", "Sunlight (AM1.5G) offers 21.5 mA/cm² above the band gap of 1.74 eV, of which a film 500 nm thick on a mirror, with no reflection at its front, absorbs 18.5 by direct transitions. With only the radiative loss of a perfect absorber with that gap, a film's efficiency would be 24.4%. That is as uncertain as the absorption near the edge.", "The shift exceeds the gap that it corrects, so the strength of the absorption near the edge is uncertain. Where that absorption is strong, the index is uncertain too, even at long wavelengths. In a magnet one shift for all transitions is crude, and those within an ion's own shell, which colour many such crystals, are missing. r²SCAN misplaces the f levels of Eu, so the transitions from or to them are unreliable.", "The remaining notes are on the crystal's structure and ground state.", "Its volume ends 6% smaller than in the measured structure from which it began, which is beyond the usual error.", "Learned potentials relaxed some other structures of this formula and put them higher, and DFT didn't calculate them, so one may still be lower."]}, "run_times": {"this_property": ["HSE06 single point with band energies (12 atoms, 54 k-points, bands at 12 k-points, spin-polarised): 40 s on 16 vCPUs (AMD EPYC).", "r²SCAN single point with independent-particle optics, 2 runs (12 atoms, 240 k-points, spin-polarised): 74 s (1 k-point for the optics, 63 empty bands) and 22 min (84 empty bands) on 4 vCPUs (AMD EPYC).", "Together these used 1.7 vCPU-hours."]}}